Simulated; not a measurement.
{"formula": "Ba3MgGe2O8", "space_group": "P-3", "property": "spin–orbit splittings at the band edges", "method": {"name": "r²SCAN with spin–orbit coupling", "program": "dft", "known_error": "In our tests on 11 semiconductors with no atom heavier than tellurium, r²SCAN's split-off energies were typically 5% under the measured ones (in Carrier and Wei, arXiv:cond-mat/0403409), while its gaps are usually too narrow, and its spin splittings have had only one test against measurement (Sakano et al., arXiv:1205.3005)."}, "notes": ["The bands, and so the gap, were made self-consistent with spin–orbit coupling, with no atom moved.", "The crystal has an inversion, which with time reversal keeps every level twofold, so no band's spins are split.", "Coordinates of k are in the reciprocal axes of the conventional cell.", "The remaining notes are on the crystal's structure and ground state.", "The gap in r²SCAN is typically 20 to 30% too narrow, by our tests."], "values": {"r²SCAN_gap_without_the_coupling_eV": 4.73, "r²SCAN_gap_with_the_coupling_eV": 4.73, "valence_top_at": "near k = (0.67, −0.33, 0.08)", "conduction_bottom_at": "Γ", "valence_spin_splitting_meV": 0, "valence_spin_splitting_coefficient_α_eV_Å": 0, "conduction_spin_splitting_meV": 0, "conduction_spin_splitting_coefficient_α_eV_Å": 0}, "structure": {"cell": {"a": 9.929, "c": 7.373}, "sites": [["Ba", "1a", 0, 0, 0], ["Ba", "2d", "1/3", "2/3", 0.0035], ["Ba", "6g", 0.0022, 0.3342, 0.6679], ["Mg", "1b", 0, 0, 0.5], ["Mg", "2d", "1/3", "2/3", 0.5148], ["Ge", "6g", 0.008, 0.3374, 0.2316], ["O", "6g", 0.0015, 0.8323, 0.677], ["O", "6g", 0.056, 0.3592, 0.0046], ["O", "6g", 0.162, 0.4964, 0.3491], ["O", "6g", 0.1633, 0.665, 0.699]], "relaxed_in": "r²SCAN", "starting_structure": "a guess, made by putting other elements into another crystal's structure, and relaxing or resizing it with learned potentials"}, "ground_state": {"method": "r²SCAN", "program": "dft", "energy_above_hull_meV_per_atom": 6, "magnetic_order": "none"}, "notes_on_the_results": {"notes": ["Without the coupling, neither edge is a threefold level that lies clear of the other bands, so no split-off energy is given."]}, "run_times": {"this_property": ["r²SCAN+SOC single point with band energies (42 atoms, 18 k-points, with a search for the band edges over many further k-points): 27 s on 16 vCPUs (AMD EPYC)."]}}